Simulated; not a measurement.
{"formula": "CsYHgSe3", "space_group": "Cmcm", "property": "relaxed structure and ground state", "method": {"name": "HSEsol", "program": "dft", "in_general": "The crystal is relaxed with density functional theory in a plane-wave PAW code, using HSEsol, a hybrid of PBEsol with a quarter of exact exchange at short range, with spin. DFT starts from a learned potential's guess (PET-MAD or PET-OMat) where that lies near the starting structure, and from the starting structure too where the guess goes far. A few collinear magnetic orders are tried wherever a moment survives, and the relaxation keeps the starting symmetry unless such an order lowers it. All this is at 0 K, for perfectly ordered crystals, without zero-point energy, spin–orbit coupling, a Hubbard U or long-range dispersion forces. Here r²SCAN relaxes each crystal first and searches its magnetic orders. HSEsol then relaxes it again on a coarser k-mesh, and its energy is corrected to the usual mesh by the change that r²SCAN shows between the two. In HSE06, where we tested it, that leaves an error of about 2 meV per atom in an insulator, and up to 20 in a metal. Where both functionals give a crystal no moments and a gap of over 0.15 eV, and r²SCAN shows that the coarser mesh displaces its structure, that is corrected in the same way.", "caveats": ["HSEsol keeps HSE06's screening length, which HSE06's authors chose partly by its agreement with 13 solids' measured band gaps, and this crystal may have been among them."]}, "structure": {"cell": {"a": 4.217, "b": 15.895, "c": 10.959}, "sites": [["Cs", "4c", 0, 0.256, 0.25], ["Y", "4a", 0, 0, 0], ["Hg", "4c", 0, 0.5452, 0.25], ["Se", "4c", 0, 0.9392, 0.25], ["Se", "8f", 0, 0.38, 0.542]], "relaxed_in": "HSEsol", "starting_structure": "a measured one from the Crystallography Open Database", "before_relaxation": {"space_group": "Cmcm", "cell": {"a": 4.223, "b": 15.839, "c": 10.997}, "sites": [["Cs", "4c", 0, 0.2563, 0.25], ["Y", "4a", 0, 0, 0], ["Hg", "4c", 0, 0.5472, 0.25], ["Se", "4c", 0, 0.9399, 0.25], ["Se", "8f", 0, 0.3784, 0.5416]]}}, "values": {"volume_Å3_per_atom": 30.6, "density_g_per_cm3": 5.96, "formation_energy_eV_per_atom": -1.446, "band_gap_eV": 2.31, "least_direct_gap_eV": 2.31, "magnetic_order": "none"}, "measured": ["Measured at 153 K: a = 4.223 Å, b = 15.839 Å and c = 10.997 Å (Mitchell et al., Inorganic Chemistry, 2003; COD 4313795). The relaxed volume is 0.1% smaller. In the measured cell, the relaxed fractional coordinates put every atom within 0.04 Å of its measured place."], "notes_on_the_results": {"notes": ["Relaxed CsYHgSe₃: space group Cmcm, 12 atoms in the primitive cell, 30.60 Å³ per atom, 5.96 g/cm³", "Neighbours: Cs has 8 Se (2 at 3.60, 2 at 3.76 and 4 at 3.78 Å). Y has 6 Se (4 at 2.88 and 2 at 2.90 Å) [YSe₆ octahedron, angles 86 to 94°]. Hg has 4 Se (2 at 2.57 and 2 at 2.70 Å) [HgSe₄ tetrahedron, angles 103 to 125°]. Se1 has 2 Hg at 2.70 Å, 2 Y at 2.90 Å and 2 Cs at 3.60 Å. Se2 has 1 Hg at 2.57 Å, 2 Y at 2.88 Å and 3 Cs (1 at 3.76 and 2 at 3.78 Å). The shortest Y–Hg distance is 3.53 Å and Cs–Hg 3.96 Å.", "Formation energy: −1.446 eV per atom, from bcc Cs (space group Im-3m), hcp Y (space group P6_3/mmc, ferromagnetic in the lowest state that our search found in HSEsol, unlike the real metal), solid Hg (space group R-3m) and trigonal Se (space group P3_121).", "Magnetism: no moments.", "r²SCAN had relaxed the crystal to 31.94 Å³ per atom.", "Band gap (HSEsol): 2.31 eV, direct, at Γ. On this structure r²SCAN's gap is 1.93 eV, and direct."]}, "run_times": {"this_calculation": ["r²SCAN single point, 4 runs (12 atoms): from 7 s (20 k-points) to 14 s (120 k-points) on 4 vCPUs (AMD EPYC), summing to 47 s.", "r²SCAN relaxation (12 atoms, 24 k-points, 5 steps): 13 s on 4 vCPUs (AMD EPYC).", "HSEsol relaxation (12 atoms, 20 k-points, 6 steps): 4.9 min on 16 vCPUs (AMD EPYC).", "r²SCAN single point with band energies (12 atoms, 48 k-points, bands at 49 k-points): 7 s on 16 vCPUs (AMD EPYC).", "r²SCAN single point with band energies (12 atoms, 48 k-points, bands at 4 k-points): 9 s on 4 vCPUs (AMD EPYC).", "HSEsol single point (12 atoms, 48 k-points): 1.8 min on 16 vCPUs (AMD EPYC).", "Together these used 1.9 vCPU-hours."]}}